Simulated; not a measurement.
{"property": "XPS core-level shifts at a defect", "host": "bixbyite In₂O₃", "formula": "In2O3", "space_group": "Ia-3", "defect": "Si on a site of In next to Ti on a site of In", "symbol": "Si_In–Ti_In(+2)", "charge": 2, "series": ["Core-level shifts of Si in bixbyite In₂O₃", "Core-level shifts of Ti in bixbyite In₂O₃", "Core-level shifts of the host's atoms around a guest on a site of In next to Ti on a site of In in bixbyite In₂O₃"], "method": "Every value is calculated by DFT, and not measured, in the plane-wave PAW program VASP 6.6.1. The cell has 160 sites, on a lattice from r²SCAN in our DFT code, with one mean-value k-point, a cutoff of 410 eV and the PAW files In_d, O, Si_GW and Ti_sv. The start is the lowest state of this charge in an earlier search of many sites, shapes and spins, in r²SCAN and HSE06. Its relaxation is in the meta-GGA r²SCAN, as a closed shell. That state's bonds, charges and core levels are used to choose at most three atoms, within 5.5 Å of the defect. On that structure, r²SCAN, the screened hybrid HSE06 and the GGA PBEsol give each one's binding energy as the difference of two total energies (ΔSCF), without and with a whole core hole. Its electron leaves the cell, the valence electrons relax, and the atoms and the other core electrons are held. The hole has no spin, and there is no spin–orbit coupling. Such an energy holds a constant of the PAW file, so only its shift is given, from a reference in the same supercell. Our own code aligns each cell with the perfect one by its far atoms' core levels, and takes out the potential of a charged defect's images, as Kumagai and Oba's point charges (Phys. Rev. B 89, 195205) in the crystal's calculated static permittivity. Bader charges are from critic2, with the smooth valence density summed in the whole density's basins, so they can differ from all-electron ones. The warm-ups start from neutral atoms' density, which in a charged cell draws a harmless warning from VASP's mixer (BRMIX).", "definitions": "A positive shift is to a higher binding energy. It's that between two peaks of one sample, with one Fermi level, in the limit of few defects. A defect that moves the Fermi level also moves all the peaks together, which isn't counted. A charged defect's own potential is counted, with no screening by free carriers or by a nearby defect of the other sign. The initial-state part is from the Kohn–Sham core level in the ground state, and the screening part is the rest, which is negative where the electrons screen the hole better than at the reference. The final state is the one that an SCF with a closed shell reached, and there are no satellites, widths or intensities. Few atoms lie beside a dilute defect, so a shift doesn't show that its peak could be seen. A small v is a vacancy.", "lab_check": "This method missed its lab check, whose mark was a mean miss of 25%. On 36 shifts of a host's atom with one or two known bonds changed, r²SCAN's mean miss was 0.63 eV, or 56% of the measured shifts' mean size (59% in HSE06 and 52% in PBEsol). Of the 34 that were measured at 0.3 eV or more, it gave 33 the right sign and 1 almost no shift, but it gave the smaller shift of Si–H in silicon the wrong sign. All are lines of O, C, Si, Ge or As, so no metal's line was checked, and none was measured at a lone defect in a bulk crystal. They are of the same bond at a surface, at an interface or in a film, where its strain, screening and charge differ. Our shift was too large in 13 of the 14 where our defect was charged (mostly O–H), and too small in 15 of the 22 where it was neutral. On 6 shifts between two forms of a guest, mostly in heavily doped or implanted samples, r²SCAN's mean miss was 2.55 eV (89%), with every sign right. Most of that miss is from two shifts in SiO₂ between forms of opposite charge, which it made about 2.5 times too large.", "known_error": "In our tests in r²SCAN, a cell about twice as large moved 35 shifts at 16 charged defects by a mean 0.02 eV (1.5% of their mean size) and at most 0.08, and 12 shifts at 6 neutral ones by a mean 0.04 eV (6%) and at most 0.15, at a deep defect in silicon. A cutoff of 600 eV with harder PAW files for the light elements moved 20 shifts by a mean 0.01 eV (0.7%). Like atoms' core levels in the perfect cells differ by up to 0.04 eV, and mostly by under 0.01, so a shift of under 0.1 eV means little. Searching 61 defects again, with three times the random moves, found a lower state at 7 of their 183 stable charges (4%).", "notes": ["In our tests on a few gas molecules, the frozen core of this PAW file for Si made Si 2p shifts about 10% larger than all-electron ΔSCF's in PySCF with bonds to F or Cl, and about 20% with bonds to O."], "lines": [{"line": "Si 2p", "atom": "Si1", "which": "the defect's own Si", "neighbours_in_r²SCAN": "4 O at 1.68 to 1.69 Å", "Bader_charge_in_r²SCAN_e": 3.16, "against": "the line of Si_In(+1) in the same crystal", "shift_eV": {"r²SCAN": -0.17, "HSE06": -0.19, "PBEsol": -0.19}, "agreement_between_methods": "The three methods agree on the sign. They span 0.02 eV, or 11% of their mean size.", "parts_in_r²SCAN_eV": {"initial_state": -0.48, "screening": 0.31}, "alignment_and_images_included_in_r²SCAN_eV": 0.22, "reference_sites_in_r²SCAN": [{"neighbours": "6 O at 1.86 Å", "Bader_charge_e": 3.18}]}, {"line": "Ti 2p", "atom": "Ti2", "which": "the defect's own Ti", "neighbours_in_r²SCAN": "6 O at 1.85 to 2.35 Å", "Bader_charge_in_r²SCAN_e": 2.29, "against": "the line of Ti_In(+1) in the same crystal", "shift_eV": {"r²SCAN": 0.1, "HSE06": 0.08, "PBEsol": 0.1}, "agreement_between_methods": "The three methods agree that it's within 0.1 eV of zero. They span 0.02 eV.", "parts_in_r²SCAN_eV": {"initial_state": -0.01, "screening": 0.11}, "alignment_and_images_included_in_r²SCAN_eV": 0.2, "reference_sites_in_r²SCAN": [{"neighbours": "6 O at 1.94 to 2.16 Å", "Bader_charge_e": 2.31}]}, {"line": "O 1s", "atom": "O5", "which": "the O whose bonds the defect changes most, or one of several such, which is on or near a site of its own, 1.7 Å from the nearest part of the defect", "neighbours_in_r²SCAN": "1 Si at 1.69 Å and 2 In at 2.33 to 2.47 Å", "Bader_charge_in_r²SCAN_e": -1.49, "against": "the line of O in the perfect crystal", "shift_eV": {"r²SCAN": 1.16, "HSE06": 1.14, "PBEsol": 1.04}, "agreement_between_methods": "The three methods agree on the sign. They span 0.12 eV, or 11% of their mean size.", "parts_in_r²SCAN_eV": {"initial_state": 0.82, "screening": 0.34}, "alignment_and_images_included_in_r²SCAN_eV": 0.43, "reference_sites_in_r²SCAN": [{"neighbours": "4 In at 2.13 to 2.23 Å", "Bader_charge_e": -1.29}]}], "structure_in_r²SCAN": {"shape": "One Si lies 0.32 Å from a 6-fold site of In, with 4 O at 1.68 to 1.69 Å. One Ti lies on a 6-fold site of In, with 6 O at 1.85 to 2.35 Å. Those two atoms are 3.42 Å apart. The site of In that holds Si is of kind 2 of 2, which has 6 O at 2.13 to 2.23 Å in the perfect crystal. The site of In that holds Ti is of kind 2 of 2, which has 6 O at 2.13 to 2.23 Å in the perfect crystal.", "largest_force_eV_per_Å": 0.04, "nearest_and_most_shifted_atoms": {"columns": "atom, x, y and z (Å from the defect's middle), Bader charge (e), and initial-state shift (eV; In 3d, O 1s, Si 2p and Ti 2p) from its own site in the perfect crystal, or for one of the defect's own atoms from its reference", "rows": ["Si1 -0.017 -1.137 -1.277 +3.16 -0.48", "Ti2 0.017 1.137 1.277 +2.29 -0.01", "O3 -1.070 -2.031 -2.231 -1.49 +0.92", "O4 -1.059 -0.240 -0.299 -1.49 +0.94", "O5 0.794 -0.101 -2.335 -1.49 +0.82", "O6 0.819 -2.103 -0.168 -1.49 +0.84", "O7 1.450 0.639 0.218 -1.20 +0.59", "O8 0.925 2.522 2.184 -1.24 +0.85", "O9 -1.075 2.437 0.352 -1.26 +0.87", "O10 -1.457 0.373 2.418 -1.27 +0.77", "O11 1.111 -0.152 2.641 -1.28 +0.58", "O12 1.629 -2.759 -2.684 -1.26 -0.08", "In13 2.428 -1.093 1.190 +1.94 +0.95", "In14 2.500 1.360 3.449 +1.94 +0.56", "In15 -0.001 -3.374 -3.856 +1.94 +0.36", "In16 -2.562 1.372 -0.951 +1.94 +0.69", "In17 -0.080 1.691 -3.789 +1.92 +0.90", "In18 -0.078 -4.018 1.205 +1.92 +0.92"]}, "references": {"Si_In(+1)": "One Si lies on a 6-fold site of In, with 6 O at 1.86 Å. The site of In that holds Si is of kind 1 of 2, which has 6 O at 2.18 Å in the perfect crystal.", "Ti_In(+1)": "One Ti lies on a 6-fold site of In, with 6 O at 1.94 to 2.16 Å. The site of In that holds Ti is of kind 2 of 2, which has 6 O at 2.13 to 2.23 Å in the perfect crystal."}, "primitive_cell_Å": ["5.0785 5.0785 5.0785", "5.0785 -5.0785 -5.0785", "-5.0785 5.0785 -5.0785"], "supercell_matrix": [[-1, 1, 0], [-1, -1, -2], [-1, -2, -1]], "nearest_image_Å": 14.4}, "run_times": ["r²SCAN relaxation in VASP, with core levels and a triplet's single point, 3 runs (160 atoms): 1,177 to 1,473 s each on 16 vCPUs (AMD EPYC).", "r²SCAN relaxation of the perfect cell in VASP, with core levels and Bader charges (160 atoms): 545 s on 16 vCPUs (AMD EPYC).", "r²SCAN single point in VASP, and its Bader charges in critic2, 4 runs (160 atoms): 360 to 965 s each on 16 vCPUs (AMD EPYC).", "r²SCAN single points without a core hole and with each, in VASP, from a semilocal warm-up, 4 runs (160 atoms): 712 to 3,465 s each on 16 vCPUs (AMD EPYC, Intel Xeon).", "HSE06 single point without a core hole, in VASP, from a semilocal warm-up, 4 runs (160 atoms): 1,614 to 2,934 s each on 16 vCPUs (AMD EPYC, Intel Xeon).", "HSE06 single point with a core hole, in VASP, from a semilocal warm-up, 6 runs (160 atoms): 1,519 to 23,652 s each on 16 vCPUs (AMD EPYC, Intel Xeon).", "PBEsol single points without a core hole and with each, in VASP, from a semilocal warm-up, 4 runs (160 atoms): 420 to 1,222 s each on 16 vCPUs (AMD EPYC, Intel Xeon).", "PBEsol single point without a core hole, in VASP, from a semilocal warm-up (160 atoms): 215 s on 16 vCPUs (AMD EPYC)."]}